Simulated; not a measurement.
{"guest": "N", "face": "NbSi₂(10-12)", "about": "N in place of Nb, from the face inwards. That bears on whether it gathers at the face of a growing film of NbSi2, or is buried in it. The face was cut from the crystal with a = 4.81, c = 6.61 Å, with Si outermost.", "method": "Plane-wave PAW DFT in VASP 6.6.1, with its usual datasets at 450 eV. rev-vdW-DF2 made the structures, from the proposals of the learned potential PET-MAD. RPBE, BEEF-vdW and r²SCAN+rVV10 are single points on those, with all lengths scaled to each one's own lattice. The face is an ideal one, in a small cell with no other defect, and energies are electronic unless they say otherwise. The slab is Nb24Si52, 10.2 Å thick with its lowest 24 atoms held, in a cell of 1.02 nm² by 23.9 Å. Its k-mesh is 2×2 shifted for structures and 4×3 shifted for energies, which are extrapolated from a Gaussian smearing of 0.2 eV, and have a dipole correction. The slab's runs have no spin, and each state was tested for a magnet from one start in rev-vdW-DF2. As the clean slab relaxed, an atom moved by 0.39 Å from the ideal cut. Against rev-vdW-DF2's, lengths are +0.5% in RPBE, +0.0% in BEEF-vdW, -0.4% in r²SCAN+rVV10. The guest is counted from NH3 less 3/2 H2, in the gas, and the atom that it replaces from solid Nb, which needn't be in equilibrium with this compound.", "search": "One Nb atom was replaced in each of 4 of its planes. At each site, PET-MAD relaxed 32 starts up to 1.5 Å off the site, and DFT the lowest one or two that stayed within 2.4 Å of it and left the other atoms on theirs. Any structure in which whole planes of the film had slid was set aside, even if lower, since these values are for the unfaulted film. The guest may be lower between the atoms, on top of the face, or where a neighbour has filled the site, none of which is sought here, and nor is any barrier.", "known_errors": ["Our check against measurements, mostly quoted ones, had only lone atoms in pure metals, with no halogen and only two on a lattice site. It added the interstitials' zero-point energies. For the deepest H's energy against the enthalpy of solution in the bulk, in 14 cases (H), rev-vdW-DF2 was off by a mean 0.11 eV (24% of their mean size), and by 21% in the changes between them, which met our mark. The first figure is 42% in RPBE, 52% in BEEF-vdW and 23% in r²SCAN+rVV10. For the face's state against the deepest, beside the enthalpy of segregation, in 15 cases (C, S, Si and H), rev-vdW-DF2 was off by a mean 0.29 eV (23% of their mean size), and by 56% in the changes between them, which missed our mark. The first figure is 25% in RPBE, 25% in BEEF-vdW and 30% in r²SCAN+rVV10. Those on a lattice site were off by 0.70 eV (50%) and 0.75 eV (79%), against measurements that we had marked beforehand as weak.", "In random samples, the differences between a case's states and tops moved by a mean 0.01 eV (1% of their mean size) and at most 0.10 eV, in 174 cases, with two more k-points each way in rev-vdW-DF2. Lone atoms' formation energies then moved by a mean 0.01 eV (1% of their mean size) and at most 0.14 eV, in 171 cases. The Bader charges' grid wasn't tested.", "Our DFT code, a second code with its own datasets, differed on the energies between states and tops by a mean 0.02 eV (1% of their mean size) and at most 0.14 eV, in 122 cases, and in r²SCAN+rVV10 by a mean 0.02 eV (1% of their mean size) and at most 0.15 eV, in 122 cases. It didn't repeat the formation energies.", "On lattice sites, a larger slab moved those differences in rev-vdW-DF2 by a mean 0.11 eV (13% of their mean size) and at most 0.53 eV, in 18 cases, and the formation energies by a mean 0.09 eV (5% of their mean size) and at most 0.59 eV, in 20 cases.", "Between the atoms, a larger slab moved those differences in rev-vdW-DF2 by a mean 0.08 eV (4% of their mean size) and at most 0.37 eV, in 9 cases, and the formation energies by a mean 0.05 eV (4% of their mean size) and at most 0.20 eV, in 9 cases.", "With three times the starts, on the same potential, 1 of 119 states and 1 of 15 tops were new or over 0.05 eV lower."], "sites": [{"site_under_the_outermost_atoms_Å": 0.7, "the_guest_lies": "beside or over the vacancy, rather than in it", "formation_energy_eV": {"rev-vdW-DF2": 3.08, "RPBE": 3.52, "BEEF-vdW": 3.21, "r²SCAN+rVV10": 3.37, "range": "0.44 eV, 13% of their mean size", "signs": "agree"}, "energy_over_that_at_4.1_Å_eV": {"rev-vdW-DF2": -1.88, "RPBE": -1.9, "BEEF-vdW": -2.07, "r²SCAN+rVV10": -2.02, "range": "0.19 eV, 10% of their mean size", "signs": "agree"}, "in_rev-vdW-DF2": {"move_off_the_site_Å": 1.47, "height_over_the_clean_face's_outermost_atoms_Å": -1.09, "nearest_neighbours_Å": {"Si": [1.74, 1.83, 1.83]}, "bader_charge_e": -2.15, "largest_move_of_a_film_atom_Å": 0.84, "it_and_its_neighbours_Å": "N 0.00 0.00 -1.09; Si -1.28 1.13 -1.45; Si 0.39 -1.02 -2.56; Si -0.90 -1.23 -0.07"}}, {"site_under_the_outermost_atoms_Å": 1.2, "the_guest_lies": "beside or over the vacancy, rather than in it", "formation_energy_eV": {"rev-vdW-DF2": 3.2, "RPBE": 3.55, "BEEF-vdW": 3.32, "r²SCAN+rVV10": 3.63, "range": "0.43 eV, 13% of their mean size", "signs": "agree"}, "energy_over_that_at_4.1_Å_eV": {"rev-vdW-DF2": -1.75, "RPBE": -1.87, "BEEF-vdW": -1.96, "r²SCAN+rVV10": -1.76, "range": "0.21 eV, 11% of their mean size", "signs": "agree"}, "in_rev-vdW-DF2": {"move_off_the_site_Å": 1.85, "height_over_the_clean_face's_outermost_atoms_Å": 0.31, "nearest_neighbours_Å": {"Si": [1.68, 1.69]}, "bader_charge_e": -1.93, "largest_move_of_a_film_atom_Å": 1.06, "it_and_its_neighbours_Å": "N 0.00 0.00 0.31; Si 0.50 1.51 -0.22; Si -1.38 -0.69 -0.39"}}, {"site_under_the_outermost_atoms_Å": 3.3, "the_guest_lies": "beside or over the vacancy, rather than in it", "formation_energy_eV": {"rev-vdW-DF2": 4.23, "RPBE": 4.75, "BEEF-vdW": 4.59, "r²SCAN+rVV10": 4.7, "range": "0.52 eV, 11% of their mean size", "signs": "agree"}, "energy_over_that_at_4.1_Å_eV": {"rev-vdW-DF2": -0.72, "RPBE": -0.67, "BEEF-vdW": -0.69, "r²SCAN+rVV10": -0.69, "range": "0.05 eV, 7% of their mean size", "signs": "agree"}, "in_rev-vdW-DF2": {"move_off_the_site_Å": 1.41, "height_over_the_clean_face's_outermost_atoms_Å": -2.52, "nearest_neighbours_Å": {"Si": [1.81, 1.81, 1.94]}, "bader_charge_e": -2.11, "largest_move_of_a_film_atom_Å": 0.81, "it_and_its_neighbours_Å": "N 0.00 0.00 -2.52; Si -0.21 -1.24 -1.22; Si -0.30 1.42 -1.44; Si 1.94 0.03 -2.47"}}, {"site_under_the_outermost_atoms_Å": 4.1, "the_guest_lies": "beside or over the vacancy, rather than in it", "formation_energy_eV": {"rev-vdW-DF2": 4.96, "RPBE": 5.42, "BEEF-vdW": 5.28, "r²SCAN+rVV10": 5.39, "range": "0.46 eV, 9% of their mean size", "signs": "agree"}, "in_rev-vdW-DF2": {"move_off_the_site_Å": 1.48, "height_over_the_clean_face's_outermost_atoms_Å": -2.97, "nearest_neighbours_Å": {"Si": [1.76, 1.76]}, "bader_charge_e": -1.94, "largest_move_of_a_film_atom_Å": 0.27, "it_and_its_neighbours_Å": "N 0.00 0.00 -2.97; Si -1.16 -0.06 -1.65; Si 1.29 1.19 -2.85"}}], "doubts": ["Some of these results are doubtful; see the notes after them."], "notes_on_the_results": {"doubts": ["The state at 0.7 Å isn't the lowest that was found. A structure with one of the film's atoms moved by over 1.5 Å lies 0.78 eV lower, in rev-vdW-DF2 on the structures' mesh, and such structures weren't sought for themselves."]}, "run_times": ["rev-vdW-DF2 single points on a crystal at several volumes in VASP, 2 runs (1 to 9 atoms): 382 to 774 s each on 16 vCPUs (AMD EPYC).", "RPBE single points on a crystal at several volumes in VASP, 2 runs (1 to 9 atoms): 25 to 153 s each on 16 vCPUs (AMD EPYC, Intel Xeon).", "BEEF-vdW single points on a crystal at several volumes in VASP, 2 runs (1 to 9 atoms): 380 to 795 s each on 16 vCPUs (AMD EPYC).", "r²SCAN+rVV10 single points on a crystal at several volumes in VASP, 2 runs (1 to 9 atoms): 96 to 637 s each on 16 vCPUs (AMD EPYC).", "a search with the learned potential PET-MAD, 5 runs (76 atoms): 61 to 129 s each on 16 vCPUs (AMD EPYC).", "rev-vdW-DF2 relaxation of a slab in VASP, with the learned potential PET-MAD choosing the steps, 10 runs (76 atoms): 540 to 2,374 s each on 16 vCPUs (AMD EPYC, Intel Xeon).", "rev-vdW-DF2 single point on a slab in VASP, with Bader's charges by critic2, 6 runs (76 atoms): 550 to 742 s each on 16 vCPUs (AMD EPYC, Intel Xeon).", "RPBE, BEEF-vdW and r²SCAN+rVV10 single points on a slab in VASP, 5 runs (76 atoms): 2,799 to 5,471 s each on 16 vCPUs (AMD EPYC, Intel Xeon).", "rev-vdW-DF2 test for spin in VASP, 5 runs (76 atoms): 903 to 2,165 s each on 16 vCPUs (AMD EPYC, Intel Xeon).", "rev-vdW-DF2 relaxation of a molecule, and its single points in four functionals, in VASP, 2 runs (2 to 4 atoms): 132 to 197 s each on 16 vCPUs (AMD EPYC, Intel Xeon)."]}